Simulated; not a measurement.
{"formula": "K6ICl5", "space_group": "C2/m", "property": "band gap", "method": {"name": "HSE06, without phonons or spin–orbit coupling, but for the values that name the coupling", "program": "dft"}, "notes": ["The change that spin–orbit coupling makes to the gap is from HSE06 made self-consistent with it."], "structure": {"cell": {"a": 7.816, "b": 13.522, "c": 7.805, "beta": 109.59}, "sites": [["K", "4i", 0.2653, 0, 0.7397], ["K", "8j", 0.2366, 0.3233, 0.741], ["I", "2a", 0, 0, 0], ["Cl", "2d", 0, 0.5, 0.5], ["Cl", "4g", 0, 0.3331, 0], ["Cl", "4h", 0, 0.162, 0.5]], "relaxed_in": "r²SCAN+rVV10", "starting_structure": "a calculated one from the Alexandria database"}, "values": {"band_gap_eV": 5.67, "gap_type": "direct", "valence_top_at": "Γ", "conduction_bottom_at": "Γ", "least_direct_gap_eV": 5.67, "band_gap_with_spin_orbit_eV": 5.42, "least_direct_gap_with_spin_orbit_eV": 5.42}, "ground_state": {"method": "r²SCAN+rVV10", "program": "dft", "energy_above_hull_meV_per_atom": 17, "band_gap_eV": 5.06, "band_gap_with_spin_orbit_eV": 4.83, "magnetic_order": "none"}, "notes_on_the_results": {"on_the_method": {"known_error": "In our tests on ten ionic halides to which it gave 4 to 6 eV, HSE06 was 1.1 to 2.6 eV narrower than the measured band gap."}}, "run_times": {"this_property": ["HSE06 single point with band energies (12 atoms, 18 k-points, bands at 4 k-points): 19 s on 16 vCPUs (Intel Xeon).", "HSE06 single point (12 atoms, 12 k-points): 7 s on 16 vCPUs (AMD EPYC).", "HSE06+SOC single point (12 atoms, 12 k-points): 43 s on 16 vCPUs (Intel Xeon).", "Together these used 18 vCPU-minutes."]}}